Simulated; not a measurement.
{"formula": "CeIrAl4Si2", "space_group": "P4/mmm", "property": "altermagnetism and spin splitting", "method": {"name": "r²SCAN", "program": "dft", "known_error": "Its classing of a given order agreed with a second analysis for all 137 antiferromagnets in our tests, so it is as sure as the calculated order and structure."}, "notes": ["In the calculated order, spins are opposed in half of the Ce–Ce pairs at 4.24 Å and in all at 5.99 Å. The real crystal's pattern can be another.", "The values leave out spin–orbit coupling.", "The remaining notes are on the crystal's structure and ground state.", "r²SCAN leaves the 4f electron of trivalent Ce at the Fermi level, which can make an insulator a metal. A partly filled 4f shell has several states in r²SCAN, and a calculation can end in one that is up to 0.1 eV per atom above the lowest.", "r²SCAN can give a metal moments that are too large, or that the real one lacks, and can choose the wrong order."], "caution": "The crystal's structure or ground state is in some doubt; see the notes after the results.", "values": {"is_altermagnet": false, "largest_spin_moment_within_a_sphere_μB": 0.93}, "measured": ["Measured: ordered moment 1.41 μB (tetragonal KCu4S3 type, for Ce, 3.2 K, neutron powder diffraction).", "Measured: ordered moment 1.41 μB (for Ce, at 3.2 K, by neutron diffraction, on a powder)."], "structure": {"cell": {"a": 4.238, "c": 8.006}, "sites": [["Ce", "1a", 0, 0, 0], ["Ir", "1b", 0, 0, 0.5], ["Al", "4i", 0, 0.5, 0.3326], ["Si", "2h", 0.5, 0.5, 0.1428]], "relaxed_in": "r²SCAN", "starting_structure": "a calculated one from the Materials Project"}, "ground_state": {"method": "r²SCAN", "program": "dft", "energy_above_hull_meV_per_atom": 0, "magnetic_order": "antiferromagnetic", "kind_of_order_is_decided_in_this_method": false}, "notes_on_the_results": {"notes": ["It isn't an altermagnet, since a translation takes one spin's atoms to the other's, which makes the two spins' bands the same at every k-point. None of the orders that were searched is one.", "The remaining notes are on the crystal's structure and ground state.", "The magnetic order is undecided, since the lowest states are too close to rank with confidence.", "In its magnetic order, a distortion strains the crystal by up to 0.4%, which is averaged out in the structure that is given."]}}